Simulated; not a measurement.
{"formula": "Ti2V5Mo4", "space_group": "C2/m", "property": "relaxed structure and formation energy", "method": {"name": "r²SCAN", "program": "dft", "known_error": "On alloys and other crystals with few anions or none in our tests, it missed measured formation enthalpies by 0.05 eV per atom and volumes by 1.5% on average. Its competing phases and elements may have used any of our builds. Put on one zero, their energies agreed within 0.13 meV per atom in nine of ten, but about one magnetic run in fifty ended in another state."}, "notes": ["A learned potential took the relaxation's first steps, and DFT finished it. No distortion of lower symmetry was looked for, except any that an order of spins or orbitals brings, so the crystal may be unstable against one.", "The hull is built from a list of measured and predicted phases of these elements, in the same method. Most of those were relaxed by a learned potential and then loosely by DFT, which in a few left the potential's cell as it was.", "In our tests the cohesive energies of 22 transition metals missed by 0.4 eV per atom on average, and a compound carries its elements' errors in proportion.", "The states at the Fermi level are averaged over about 0.1 eV.", "A label such as V1 counts that element's sites, in the structure's order.", "The formation energy is relative to ω-Ti (lower in r²SCAN than its usual form), bcc V and bcc Mo.", "Our list of phases has no other structure of this formula, so none was compared."], "structure": {"cell": {"a": 15.464, "b": 3.092, "c": 7.047, "beta": 107.25}, "sites": [["Ti", "4i", 0.0908, 0, 0.4574], ["V", "2a", 0, 0, 0], ["V", "4i", 0.1812, 0, 0.9106], ["V", "4i", 0.2651, 0, 0.3536], ["Mo", "4i", 0.3604, 0, 0.815], ["Mo", "4i", 0.4479, 0, 0.2599]], "relaxed_in": "r²SCAN", "before_relaxation": {"source": "a calculated one from the Alexandria database", "space_group": "C2/m", "cell": {"a": 15.572, "b": 3.104, "c": 7.052, "beta": 106.85}, "sites": [["Ti", "4i", 0.0909, 0, 0.4574], ["V", "2a", 0, 0, 0], ["V", "4i", 0.1816, 0, 0.9112], ["V", "4i", 0.266, 0, 0.3549], ["Mo", "4i", 0.3602, 0, 0.8148], ["Mo", "4i", 0.4487, 0, 0.2608]]}}, "values": {"formation_energy_eV_per_atom": -0.062, "energy_above_hull_meV_per_atom": 45, "cohesive_energy_eV_per_atom": 5.08, "band_gap_eV": 0.0, "states_at_fermi_level_per_eV_per_atom": 1.16, "unenhanced_sommerfeld_coefficient_mJ_per_K2_per_mol_of_atoms": 2.74, "density_g_per_cm3": 7.58, "volume_Å3_per_atom": 14.62, "magnetic_order": "none", "dimensions_of_bonding": 3, "is_polar": false, "nearest_neighbours_Å": {"V–Mo": 2.49, "Ti–V": 2.71}, "neighbours": {"Ti": "5 V at 2.71 to 3.11 Å, 6 Mo (2 at 2.72, 2 at 2.73 and 2 at 2.74 Å) and 3 Ti (1 at 3.04 and 2 at 3.09 Å)", "V1": "8 Mo (4 at 2.66 and 4 at 2.70 Å), 4 V (2 at 3.05 and 2 at 3.09 Å) and 2 Ti at 3.11 Å", "V2": "5 Mo (2 at 2.53, 2 at 2.70 and 1 at 3.04 Å), 8 V at 2.63 to 3.09 Å and 1 Ti at 3.08 Å", "V3": "4 Mo (2 at 2.49, 1 at 3.09 and 1 at 3.15 Å), 3 Ti (2 at 2.71 and 1 at 2.99 Å) and 7 V (4 at 2.73, 1 at 3.00 and 2 at 3.09 Å)", "Mo1": "8 V (6 at 2.49 to 2.70 and 2 at 3.04 to 3.15 Å), 2 Ti at 2.74 Å and 4 Mo (1 at 3.02, 2 at 3.09 and 1 at 3.16 Å)", "Mo2": "5 V (2 at 2.53, 2 at 2.70 and 1 at 3.09 Å), 4 Ti (2 at 2.72 and 2 at 2.73 Å) and 5 Mo at 3.02 to 3.29 Å"}, "lowest_mixture_of_other_formulas": [{"formula": "V3Mo2", "space_group": "R-3m", "share_of_atoms": 0.758, "formation_energy_eV_per_atom": -0.121, "structure_is_by_analogy": true}, {"formula": "Ti2Mo", "space_group": "C2/m", "share_of_atoms": 0.182, "formation_energy_eV_per_atom": -0.087, "structure_is_by_analogy": true}, {"formula": "Ti", "share_of_atoms": 0.061}], "energy_above_that_mixture_meV_per_atom": 45}, "notes_on_the_results": {"notes": ["No lower state came from starting with parallel or opposed spins."]}, "run_times": {"relaxation_and_ground_state": ["The learned potential PET-OMat, first guess at the structure, which DFT may not use (11 atoms): 9 s on 4 vCPUs (AMD EPYC).", "r²SCAN single point, 4 runs (11 atoms): from 15 s (240 k-points, light settings) to 26 s (64 k-points, spin-polarised) on 4 vCPUs (AMD EPYC), summing to 74 s.", "r²SCAN single point, 18 runs: from 9 s (11 atoms, 225 k-points, spin-polarised, light settings) to 48 s (22 atoms, 120 k-points, spin-polarised, light settings) on 16 vCPUs (AMD EPYC), summing to 5.3 min.", "r²SCAN relaxation, 2 runs (11 atoms, 6 steps): 21 s (288 k-points) and 40 s (648 k-points) on 16 vCPUs (AMD EPYC).", "r²SCAN single point with band energies (11 atoms, 360 k-points, bands at 424 k-points): 16 s on 16 vCPUs (AMD EPYC).", "Together these used 1.8 vCPU-hours."]}}